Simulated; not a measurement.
{"formula": "Ca6Ni2In", "space_group": "Immm", "property": "magnetic ground state among collinear orders", "method": {"name": "r²SCAN", "program": "dft", "known_error": "On metals of V to Ni other than oxides and halides in our tests, it told rightly whether a magnet has a net moment or is an antiferromagnet in 82 of 96, made strong magnets' net moments 14% too large on average, and gave moments to 13 of 22 that have no magnetic order. Its competing phases and elements may have used any of our builds. Put on one zero, their energies agreed within 0.13 meV per atom in nine of ten, but about one magnetic run in fifty ended in another state."}, "notes": ["The moments are spins alone, and a site's is that within a sphere whose radius is about 0.4 of its atom's shortest bond.", "A label such as Ca1 counts that element's sites, in the structure's order.", "Moments that are too large can reverse the polarisation's sign, as they do in iron.", "In our tests r²SCAN made most magnetic metals' net moments too large, a few by over half. A weak moment can be several times too large, and even a large one may not be real."], "caution": "Some of these results are doubtful; see the notes after them.", "values": {"magnetic_order": "ferromagnetic", "kind_of_order_is_decided_in_this_method": true, "net_moment_μB_per_formula_unit": 1.06, "magnetisation_T": 0.048, "site_moments_μB": {"Ca1": 0.04, "Ni1": 0.17, "Ni2": 0.33, "In1": 0.06, "In2": 0.04}, "spin_polarisation_at_fermi_level_percent": -32, "list_of_orders": [{"order": "parallel spins", "energy_meV_per_magnetic_atom": 0}, {"order": "another order (0.2 μB on only half of the Ni)", "energy_meV_per_magnetic_atom": 6.3}, {"order": "no moments", "energy_meV_per_magnetic_atom": 25}]}, "structure": {"cell": {"a": 9.672, "b": 9.929, "c": 10.702}, "sites": [["Ca", "8l", 0, 0.2981, 0.2326], ["Ca", "8m", 0.1939, 0, 0.1759], ["Ca", "8n", 0.2919, 0.3163, 0], ["Ni", "4g", 0, 0.1172, 0], ["Ni", "4i", 0, 0, 0.3937], ["In", "2b", 0, 0.5, 0.5], ["In", "2d", 0.5, 0, 0.5]], "relaxed_in": "r²SCAN", "starting_structure": "a calculated one from the Alexandria database"}, "ground_state": {"method": "r²SCAN", "program": "dft", "energy_above_hull_meV_per_atom": 58}, "notes_on_the_results": {"notes": ["By their coarse meshes of k-points, the list's energies can be several meV off.", "The polarisation is averaged over about 0.1 eV, and is negative since it favours the minority spin.", "This is the lowest state found from 14 collinear starts. The list's distances and energies, per Ni, are from rougher runs with fewer k-points, on the structure relaxed from parallel spins. With the two compared states relaxed and with the full k-points, the best other state lies 5.9 meV per Ni higher. The list leaves out further states, from +13.8 up."]}}